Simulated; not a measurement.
{"title": "Cl₂ breaking the Si–O back bond of (*O)₃SiF, on α-cristobalite SiO₂(101) with 4.9 NH₂ per nm²", "sort": "cleavage of a back bond", "process": "chemical etching, by neutral molecules or atoms in a vacuum, with no ions, light or solvent", "equation": "(*O)₃SiF + Cl₂(g) → (*O)₂SiClF + *OCl", "notation": "A star marks an atom that is bound to the rest of the solid, a dot a dangling bond, and (g) one molecule or atom in the gas.", "surface": "α-cristobalite SiO₂(101) with 4.9 NH₂ per nm². On the reacting Si atom, F took the place of NH₂.", "molecules": ["Cl₂, chlorine"], "series": [{"series": "A molecule breaks one of a surface atom's bonds (the proton's relay: none; the surface: α-cristobalite SiO₂(101) with 4.9 NH₂ per nm²; the site: 1; the bond: to *O (a back bond); the atom's end groups: F; the atom's bonds to the solid: 3)", "what_changes": "the etchant", "here": "Cl₂"}, {"series": "A molecule breaks one of a surface atom's bonds (the etchant: Cl₂; the proton's relay: none; the atom's end groups: F; the atom's bonds to the solid: 3; the kind of bond: one to the solid)", "what_changes": "the surface and its site", "here": "α-cristobalite SiO₂(101) with 4.9 NH₂ per nm²; site 1; (*O)₃SiF; bond to *O (a back bond)"}, {"series": "A molecule breaks one of a surface atom's bonds (the etchant: Cl₂; the proton's relay: none; the surface: α-cristobalite SiO₂(101) with 4.9 NH₂ per nm²; the site: 1; the atom's end groups at first: F; the kind of bond: one to the solid; the earlier steps' gas: HF)", "what_changes": "the number of earlier steps on that atom", "here": "0, (*O)₃SiF, bond to *O (a back bond)"}], "method": {"slab": "The slab was cut from the bulk crystal, with two sheets of tetrahedra. Its lowest layers are held at the bulk's places, and their cut bonds are capped with H. Its top was annealed with the learned potential PET-MAD-S 1.6, and r²SCAN+rVV10 then chose among several forms. For this record DFT relaxed all but the 40 held atoms of the slab's 118 (Si₃₂N₇H₂₂O₅₆F), in a periodic cell of 12.86 by 12.86 Å at 99° (1.63 nm²) that is 25 Å high. The cell's sides and the held atoms' places were set beforehand, with our DFT code, another plane-wave PAW code.", "dft": "Plane-wave PAW DFT in VASP 6.6.1, with a cutoff of 500 eV, the Γ point alone, Gaussian smearing of 0.01 eV and a dipole correction. Each gas is one molecule in a box, at the same cutoff. The PAW datasets are VASP's Cl_h, F_GW_new, H_GW, N_GW_new, O_GW_new and Si, whose projectors are applied in real space on slabs. Structures were converged on r²SCAN+rVV10's own forces, to 0.03 eV/Å unless a doubt says otherwise, by our optimiser, in which a learned potential only chooses the next point. Each energy is then a single point from a fresh start, with its total moment held at a whole number. Where a closed shell on a slab had orbitals that polarise easily, or a narrow gap, a start with opposed moments was tried too, and a triplet if that won, if the gap was narrow or, in r²SCAN+rVV10, if one atom had filled and empty levels close together. A molecule with a small gap was tried at other total moments. Other methods began from r²SCAN+rVV10's moments, and on a slab kept an open shell's total. The lowest state is given, and that search can miss a lower one. The values in HSE06-D3(BJ), rev-vdW-DF2 and RPBE are such single points on r²SCAN+rVV10's structures, and not those methods' own minima or saddles. RPBE has no dispersion term, so can put a state that dispersion binds, as it does a large adsorbed molecule, far too high. Short launches in RPBE start each run, seed its spins, and print the charges of r²SCAN+rVV10's orbitals, which they then hold still. Their energies and forces, of which VASP can warn, aren't used. HSE06's exact exchange is on VASP's coarser grid (PRECFOCK = Fast), which by an estimate puts about 1% of such cases off by 0.02 to 0.05 eV, or over 10% of a small value.", "search": "Paths were searched with the potential PET-MAD (PET-MAD-S 1.6, learned from r²SCAN without spin), with D3(BJ) added. From 3 choices of reacting atoms it relaxed 174 poses with the bonds half made, tried to climb from 24 of them to saddles, and drove the bonds from 16 other starts, and found 26 paths, repeats included. 2 of the lowest paths were then tried in DFT. The record gives one that runs downhill from the gas if there is one, and otherwise the lowest, preferring those without side reactions. Each saddle has a negative curvature in DFT, and was followed down on both sides. A lower path, or another reaction altogether, may exist. Any barrier between the gas and the path's start wasn't searched for in DFT. Beside those counts, a second search from 34 new starts, with another learned potential, offered DFT two further paths. The path that is given came from it. Paths that begin after some other reaction were refused. That was so for 8 of the first search's tries, so another reaction may come first. The lowest product was also sought by a second search, from new starts.", "clusters": "A value “on a cluster” is the slab's in HSE06-D3(BJ), plus the named method's less HSE06-D3(BJ)'s on H5Cl2FO3Si2, which is cut from each structure around the reacting atoms, with H on its 5 cut bonds. A gas is its own cluster. Those runs are PySCF's, all-electron and scalar-relativistic (X2C), with density fitting and no counterpoise correction. The functionals are in x2c-TZVPPall with added diffuse functions, and the VV10 and rVV10 terms are evaluated on densities that were converged without them. CCSD(T) is on restricted Hartree–Fock orbitals in x2c-TZVPPall, with a frozen core, and without the empty natural orbitals that MP2 and HSE06 hardly fill. MP2 adds those orbitals and the step to x2c-QZVPPall with diffuse functions, without extrapolating. Whatever the cluster leaves out, such as most of a molecule's binding by dispersion, stays the hybrid's. As a test of the cut, the change from r²SCAN+rVV10 to HSE06-D3(BJ) in the barrier differs by 0.08 eV between cluster and slab, or 3% of that value. In six steps of deposition, ωB97M-V's values on a cluster lay a mean 0.07 eV (6%) from its values on the whole slab in our DFT code, mostly binding more, and 0.19 eV (25%) for one adsorption.", "zero_point_terms": "They are harmonic, from the vibrations of 8 atoms at and around the reacting bonds, with all the others held. DFT's are from central differences of 0.03 Å, which soften the turning of an X–H, so that a free H₂'s or HF's reads up to about 200i cm⁻¹. "}, "known_errors": ["Where 17 saddles from the same search were set against experiments, mostly for small molecules on silicon and metals, r²SCAN+rVV10's energy from the gas was off by 0.38 eV on average (70% of their mean size), and too low in 16. Against seven measured activation energies of eliminations from silanes, halodisilanes and germanes in the gas, r²SCAN+rVV10 with zero-point terms was off by 0.18 eV on average (8%), and missed our mark on the changes between like reactions (0.28 eV off, or about 100% of their mean size). On those molecules ωB97M-V (7%) and CCSD(T) (5%) met our marks. The highest step of one atom's removal didn't predict the measured activation energies of eight whole etches of Si and SiO₂, and missed our mark. Three of those, all by halogens or their atoms, had a stage for which no path to a stable product was found, and the other five were off by 0.8 eV on average (about 80%). These checks, and any counts of repeated searches, are from calculations in our DFT code, another code. The quickest 26 of 28 steps that were searched afresh in both codes had the same sort of outcome, though in one a search found only a part of the path. Their r²SCAN+rVV10 barriers and other energies differed by a mean 0.018 eV (under 2%), and by at most 0.05 eV but for two reaction energies (0.13 and 0.28 eV), whose searches probably found different products. The other 2 weren't compared.", "In a random 44 steps with a whole barrier, a harder search from another seed moved that by a mean 0.04 eV (3%), and lowered no highest saddle by over 0.05 eV, but in two it found only a barrier 0.3 or 0.5 eV (5 or 48%) higher. Of eight with a partial or stray path, it lowered one by 1.05 eV (75% of those barriers' mean). Of 11 with no barrier, it gave a saddle in one. ", "Energies are electronic ones, extrapolated to no smearing, with no zero-point, thermal or entropy terms and no spin–orbit coupling. They hold for this slab and coverage, and the slab's size wasn't varied for this case."], "doubts": ["In this step both of the molecule's halves form new bonds. A step in which one atom is taken and the rest escapes as a radical wasn't searched, and may be easier.", "Some of these results are doubtful; see the notes after them."], "reacting_bonds": {"mechanism_searched": "The reacting Si atom gains Cl, and the O atom from which it parts gains Cl.", "site_and_mechanism": "directly", "bonds_to_form": ["Si81–Cl119", "O57–Cl120"], "bonds_to_break": ["Cl119–Cl120", "Si81–O57"]}, "outcome": "One saddle was found on the path.", "values": [{"quantity": "barrier", "definition": "The energy of the saddle less that of the path's start.", "eV": {"r²SCAN+rVV10": 3.11, "CCSD(T) on a cluster": 3.71, "HSE06-D3(BJ)": 3.27, "rev-vdW-DF2": 3.0, "RPBE": 3.34, "ωB97M-V on a cluster": 3.57}, "agreement": "The slab's 3 methods with dispersion span 0.27 eV, or 9% of r²SCAN+rVV10's value.", "zero_point_term_to_add_eV": {"r²SCAN+rVV10": -0.02}}, {"quantity": "saddle's energy from the gas", "definition": "The energy of the saddle less that of the reactants apart. It's negative where the saddle lies below the gas's level.", "eV": {"r²SCAN+rVV10": 2.53, "CCSD(T) on a cluster": 3.19, "HSE06-D3(BJ)": 2.8, "rev-vdW-DF2": 2.39, "RPBE": 3.15, "ωB97M-V on a cluster": 3.1}, "agreement": "The slab's 3 methods with dispersion agree on the sign, and span 0.41 eV, or 16% of r²SCAN+rVV10's value. RPBE, without dispersion, has the same sign as r²SCAN+rVV10.", "zero_point_term_to_add_eV": {"r²SCAN+rVV10": 0.0}}, {"quantity": "reverse barrier", "definition": "The energy of the saddle less that of the path's end.", "eV": {"r²SCAN+rVV10": 1.0, "CCSD(T) on a cluster": 1.39, "HSE06-D3(BJ)": 1.1, "rev-vdW-DF2": 0.8, "RPBE": 0.63, "ωB97M-V on a cluster": 1.41}, "agreement": "The slab's 3 methods with dispersion span 0.30 eV, or 30% of r²SCAN+rVV10's value.", "zero_point_term_to_add_eV": {"r²SCAN+rVV10": -0.02}}, {"quantity": "adsorption energy", "definition": "The energy of the path's start less that of the reactants apart. It's negative where the gas binds, before it reacts. Only places near the reacting sites were searched.", "eV": {"r²SCAN+rVV10": -0.58, "CCSD(T) on a cluster": -0.52, "HSE06-D3(BJ)": -0.47, "rev-vdW-DF2": -0.61, "RPBE": -0.19, "ωB97M-V on a cluster": -0.47}, "agreement": "The slab's 3 methods with dispersion agree on the sign, and span 0.14 eV, or 24% of r²SCAN+rVV10's value. RPBE, without dispersion, has the same sign as r²SCAN+rVV10.", "zero_point_term_to_add_eV": {"r²SCAN+rVV10": 0.02}}, {"quantity": "reaction energy", "definition": "The energy of the path's end less that of the reactants apart. It's negative where the step releases energy. The product is the minimum in which this path ends, and may not be the lowest.", "eV": {"r²SCAN+rVV10": 1.53, "CCSD(T) on a cluster": 1.8, "HSE06-D3(BJ)": 1.7, "rev-vdW-DF2": 1.59, "RPBE": 2.51, "ωB97M-V on a cluster": 1.69}, "agreement": "The slab's 3 methods with dispersion agree on the sign, and span 0.17 eV, or 11% of r²SCAN+rVV10's value. RPBE, without dispersion, has the same sign as r²SCAN+rVV10.", "zero_point_term_to_add_eV": {"r²SCAN+rVV10": 0.01}}], "rate_constants": {"about": "log₁₀ of rates in s⁻¹ over one saddle at one site, by harmonic transition-state theory. Each takes its method's energies, and r²SCAN+rVV10's quantum vibrations of the atoms that the zero-point terms cover, with those under 50 cm⁻¹ raised to that. The spread is that of the methods with dispersion. It isn't the whole error, since tunnelling, other paths, anharmonic motion and the other atoms' entropy are left out. None is given where a barrier is too low for the theory, or from a molecule that the method binds by under 3kT. They haven't been checked against measurements, and aren't rates of growth or etching.", "tables": [{"of": "From the gas over the saddle. It's for a free site and an ideal gas at 1 Torr, and holds while adsorbed molecules mostly desorb again. None is given where they would mostly fill the site.", "rates": [{"celsius": 25, "log10_per_second": {"r²SCAN+rVV10": -41.3, "CCSD(T) on a cluster": -52.4, "HSE06-D3(BJ)": -45.9, "rev-vdW-DF2": -38.9, "RPBE": -51.7, "ωB97M-V on a cluster": -50.9}, "spread_in_decades": 13.5}, {"celsius": 250, "log10_per_second": {"r²SCAN+rVV10": -22.7, "CCSD(T) on a cluster": -29.0, "HSE06-D3(BJ)": -25.3, "rev-vdW-DF2": -21.3, "RPBE": -28.6, "ωB97M-V on a cluster": -28.2}, "spread_in_decades": 7.7}, {"celsius": 600, "log10_per_second": {"r²SCAN+rVV10": -12.6, "CCSD(T) on a cluster": -16.5, "HSE06-D3(BJ)": -14.2, "rev-vdW-DF2": -11.8, "RPBE": -16.2, "ωB97M-V on a cluster": -15.9}, "spread_in_decades": 4.7}]}, {"of": "From the path's start over the saddle. The molecule can desorb instead, so this doesn't rank gases by how readily they react.", "rates": [{"celsius": 25, "log10_per_second": {"r²SCAN+rVV10": -40.1, "CCSD(T) on a cluster": -50.1, "HSE06-D3(BJ)": -42.7, "rev-vdW-DF2": -38.1, "RPBE": -43.9, "ωB97M-V on a cluster": -47.8}, "spread_in_decades": 12.0}, {"celsius": 250, "log10_per_second": {"r²SCAN+rVV10": -17.6, "CCSD(T) on a cluster": -23.3, "HSE06-D3(BJ)": -19.1, "rev-vdW-DF2": -16.5, "RPBE": -19.8, "ωB97M-V on a cluster": -22.0}, "spread_in_decades": 6.8}, {"celsius": 600, "log10_per_second": {"r²SCAN+rVV10": -5.6, "CCSD(T) on a cluster": -9.1, "HSE06-D3(BJ)": -6.5, "rev-vdW-DF2": -5.0, "RPBE": null, "ωB97M-V on a cluster": -8.3}, "spread_in_decades": 4.1}]}, {"of": "Backwards from the path's end over the saddle.", "rates": [{"celsius": 25, "log10_per_second": {"r²SCAN+rVV10": -4.1, "CCSD(T) on a cluster": -10.7, "HSE06-D3(BJ)": -5.8, "rev-vdW-DF2": -0.8, "RPBE": 2.0, "ωB97M-V on a cluster": -11.1}, "spread_in_decades": 10.3}, {"celsius": 250, "log10_per_second": {"r²SCAN+rVV10": 3.1, "CCSD(T) on a cluster": -0.7, "HSE06-D3(BJ)": 2.1, "rev-vdW-DF2": 5.0, "RPBE": 6.6, "ωB97M-V on a cluster": -0.9}, "spread_in_decades": 5.9}, {"celsius": 600, "log10_per_second": {"r²SCAN+rVV10": 7.0, "CCSD(T) on a cluster": 4.7, "HSE06-D3(BJ)": 6.4, "rev-vdW-DF2": 8.1, "RPBE": 9.1, "ωB97M-V on a cluster": 4.6}, "spread_in_decades": 3.5}]}]}, "notes": ["A separate search over sites and conformers found no product of this equation alone that lies more than 0.05 eV below this path's."], "states": {"about": "All of these are r²SCAN+rVV10's, unless a key names another method. An atom's number is its place in the cell, and a bonded neighbour is any atom within about 1.3 times the sum of the covalent radii, which at a saddle can be a mere contact. Energies count from the surface before the step, with any arriving gas far away. An imaginary wavenumber is from DFT's curvature along a direction that the optimiser's model gave, so its size is roughly a lower limit. A slab's gap and edges are those of the whole thin slab at its k-points, surface states and underside included, so they aren't the material's own. Where a molecule has no bound empty level, its LUMO is a state of its box. The dipole is the whole cell's, and is positive where its positive end is on top. Bader's charges are from VASP's smooth valence density, in basins that critic2 found, and in tests lay up to 0.23 e from those of our DFT code (about 6% of Si's, and 10% of H's). ", "in_order": [{"state": "the surface before the step", "is": "a minimum", "lengths_Å": {"Si81–O57": 1.61}, "bonded_neighbours_Å": {"O57": "Si81 1.61, Si53 1.62", "Si81": "F118 1.59, O78 1.61, O85 1.61, O57 1.61"}, "bader_charges_e": {"O57": -1.63, "Si81": 3.26}, "gap_eV": {"r²SCAN+rVV10": 5.26, "HSE06-D3(BJ)": 5.92}, "band_edges_from_the_vacuum_eV": {"r²SCAN+rVV10": {"highest_filled": -5.86, "lowest_empty": -0.6}, "HSE06-D3(BJ)": {"highest_filled": -6.62, "lowest_empty": -0.7}}, "dipole_e_Å": 1.04, "angles_deg": {"Si81–O57–Si53": 141}}, {"state": "the arriving gas", "is": "a molecule of Cl₂", "lengths_Å": {"Cl119–Cl120": 1.99}, "bonded_neighbours_Å": {"Cl119": "Cl120 1.99", "Cl120": "Cl119 1.99"}, "bader_charges_e": {"Cl119": 0.0, "Cl120": 0.0}, "homo_lumo_gap_eV": {"r²SCAN+rVV10": 3.5, "HSE06-D3(BJ)": 4.8}}, {"state": "the path's start", "is": "a minimum", "energy_eV": -0.58, "lengths_Å": {"Si81–Cl119": 7.3, "O57–Cl120": 5.78, "Cl119–Cl120": 2.12, "Si81–O57": 1.61}, "bonded_neighbours_Å": {"O57": "Si81 1.61, Si53 1.62", "Si81": "F118 1.59, O85 1.60, O57 1.61, O78 1.61", "Cl119": "Cl120 2.12", "Cl120": "Cl119 2.12"}, "bader_charges_e": {"O57": -1.63, "Si81": 3.26, "Cl119": -0.23, "Cl120": -0.01, "sum over the atoms from the gas": -0.24}, "gap_eV": {"r²SCAN+rVV10": 3.49, "HSE06-D3(BJ)": 4.68}, "dipole_e_Å": 0.39}, {"state": "the saddle", "is": "a saddle", "energy_eV": 2.53, "lengths_Å": {"Si81–Cl119": 2.76, "O57–Cl120": 1.79, "Cl119–Cl120": 2.39, "Si81–O57": 2.92}, "angles_deg": {"Cl120–Cl119–Si81": 50, "O57–Si81–Cl119": 94, "Cl119–Cl120–O57": 168, "Si81–O57–Cl120": 48}, "bonded_neighbours_Å": {"O57": "Si53 1.65, Cl120 1.79", "Si81": "F118 1.58, O78 1.58, O85 1.59, Cl120 2.18", "Cl119": "Cl120 2.39", "Cl120": "O57 1.79, Si81 2.18, Cl119 2.39"}, "bader_charges_e": {"O57": -1.1, "Si81": 3.18, "Cl119": -0.49, "Cl120": -0.02, "sum over the atoms from the gas": -0.51}, "gap_eV": {"r²SCAN+rVV10": 3.1, "HSE06-D3(BJ)": 4.32}, "dipole_e_Å": 0.6}, {"state": "the path's end", "is": "a minimum", "energy_eV": 1.53, "lengths_Å": {"Si81–Cl119": 2.05, "O57–Cl120": 1.69, "Cl119–Cl120": 3.06, "Si81–O57": 3.46}, "bonded_neighbours_Å": {"O57": "Si53 1.66, Cl120 1.69", "Si81": "F118 1.59, O78 1.60, O85 1.60, Cl119 2.05", "Cl119": "Si81 2.05", "Cl120": "O57 1.69, Si53 2.69"}, "bader_charges_e": {"O57": -1.01, "Si81": 3.19, "Cl119": -0.76, "Cl120": 0.18, "sum over the atoms from the gas": -0.58}, "gap_eV": {"r²SCAN+rVV10": 3.53, "HSE06-D3(BJ)": 4.96}, "dipole_e_Å": 0.94, "other_bonds_since_the_reactants": "Si53–Cl120 formed"}]}, "structures": {"about": "Positions in Å of the reacting groups and the atoms that hold them, with the vacuum along +z. The minima and saddles are r²SCAN+rVV10's. The slab is periodic in its plane, so two bonded atoms may be printed a cell apart.", "the path's start": "Si53 6.35 9.89 11.31; O57 5.30 11.08 11.68; O78 3.77 13.09 12.39; Si81 5.12 12.28 12.73; O85 6.39 13.25 12.83; F118 4.89 11.64 14.17; Cl119 1.09 7.57 16.59; Cl120 1.21 9.29 15.34", "the saddle": "Si53 6.39 9.84 11.33; O57 5.25 11.00 11.63; O78 3.70 13.48 12.39; Si81 4.89 13.29 13.41; O85 6.39 13.44 12.90; F118 4.71 14.36 14.55; Cl119 4.30 11.74 15.61; Cl120 4.86 11.10 13.38", "the path's end": "Si53 6.43 9.83 11.31; O57 5.27 11.00 11.52; O78 3.75 13.57 12.46; Si81 4.89 13.76 13.56; O85 6.34 13.45 12.95; F118 4.91 15.26 14.11; Cl119 4.53 12.83 15.34; Cl120 4.64 10.80 13.07"}, "notes_on_the_results": {"doubts": ["Its top sheet keeps the crystal's tilts. In r²SCAN+rVV10 another pattern of tilts is lower, by 9 meV for each NH₂."]}, "run_times": ["search for the lowest product with the learned potential PET-MAD and D3(BJ), 2 runs (120 atoms): 466 to 508 s each on 16 vCPUs (AMD EPYC).", "search for the step's paths with the learned potential PET-MAD and D3(BJ) (120 atoms): 2,669 s on 16 vCPUs (Intel Xeon).", "starts for a second search with the learned potential PET-MAD and D3(BJ) (120 atoms): 491 s on 8 vCPUs (AMD EPYC).", "searches for saddles and their ends with a learned potential, and not DFT (120 atoms): 232 s on one shared H100.", "single points on a second search's paths with the learned potential PET-MAD and D3(BJ) (120 atoms): 89 s on 4 vCPUs (Intel Xeon).", "first guesses at the step's saddles with the learned potential PET-MAD and D3(BJ) (120 atoms): 247 s on 16 vCPUs (Intel Xeon).", "relaxations with a learned potential, and not DFT (120 atoms): 42 s on one shared H100.", "checks of the proposed structures with the learned potential PET-MAD and D3(BJ) (120 atoms): 18 s on 8 vCPUs (Intel Xeon).", "single points of a molecule or a capped cluster in HSE06-D3(BJ), ωB97M-V, r²SCAN+rVV10, in a triple-zeta basis, in PySCF, 5 runs (2 to 13 atoms): 11 to 110 s each on 8 vCPUs (AMD EPYC, Intel Xeon).", "CCSD(T) of a molecule or a capped cluster in a triple-zeta basis, with MP2 in a quadruple-zeta one, in PySCF, 2 runs (2 to 11 atoms): 8 to 144 s each on 8 vCPUs (AMD EPYC, Intel Xeon).", "CCSD(T) of a molecule or a capped cluster in a triple-zeta basis, with MP2 in a quadruple-zeta one, in PySCF, 3 runs (13 atoms): 345 to 517 s each on 16 vCPUs (AMD EPYC)."]}